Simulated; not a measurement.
{"series": "Displacing As, bonded to 2 Ga and 2 In, in InGaAs2 (CuAu-ordered zinc blende structure)", "what_changes": "the kick's direction (indexed in pseudo-cubic axes)", "about": "These values are gathered from the members' own records, and the series may have further members that aren't given here. A pair of members is compared in the methods that have both. The methods disagree on it if two put it in opposite orders, each by more than any stated margin, and it's otherwise too close to tell if one is within that margin. Signs are counted likewise. A percentage is null where the mean size is within the margin. Agreement between methods doesn't show that they're right.", "quantities": [{"quantity": "the threshold displacement energy for any lasting damage, in eV", "methods_and_checks": ["Molecular dynamics in r²SCAN, in VASP, from rest, in cells of about 140 to 200 atoms. The damage may be among any of the crystal's elements, and not only the struck one. In tetrahedral semiconductors this method passed its check against measurements. It sets r²SCAN's least threshold for a vacancy and an interstitial, over 10 to 16 directions, against one study's least threshold for each atom, as measured by irradiation with electrons: Si in Si, 10.4 against 12.9 eV (−19%, Loferski and Rappaport, Phys. Rev. 111, 432 (1958)); Ge in Ge, 9.52 against 14.5 eV (−34%, Loferski and Rappaport, Phys. Rev. 111, 432 (1958)); C in diamond, 31.1 against 35 eV (−11%, Phys. Rev. B 14, 3690 (1976)); C in SiC (3C), 18 against 21 eV (−14%, Limoge, C. R. Physique 9, 370 (2008)); As in GaAs, 10.4 against 10 eV (+4%, Barry et al., IEEE Trans. Nucl. Sci. 37, 1726 (1990)); P in InP, 10.4 against 8 eV (+30%, Massarani and Bourgoin, Phys. Rev. B 34, 2470 (1986)); Ga in GaN, 23.7 against 19 eV (+25%, IEEE Trans. Nucl. Sci. (2002)). The median error is 19%, against a pass mark of 25%. Of the 13 pairs whose measured values differ by a factor of 1.5 or more, 11 are in the right order, against a mark of 80%, and the error in their log ratios is 32% of those ratios' size, against a mark of 50%. Our rule for an empty site was changed after InP's first results had been seen. That is 7 of the 14 atoms that were planned, and the rest were left out for their cost and their little use in chips. Indium in InP wasn't among them, as its two measurements disagree (3 to 4 eV, and 6.7), but our 10.4 eV is at least 55% over both, and with 6.7 the pairs' order would just miss its mark. Our damage may be among any element and has to last only a picosecond or less, whereas a measurement is put down to one element, and sees only defects that last far longer."], "members": [{"member": "about 3° off [1 1 1], 70° from pointing at a bonded neighbour", "note": "This ordered crystal stands in for the alloy in chips, which is random.", "r²SCAN": 9.52}, {"member": "about 3° off [−1 −1 −1], 2° from pointing at a bonded neighbour", "note": "The site that is emptied is one of In. This ordered crystal stands in for the alloy in chips, which is random.", "r²SCAN": 11.4}, {"member": "about 3° off [1 −1 1], 5° from pointing at a bonded neighbour", "note": "The site that is emptied is one of Ga. This ordered crystal stands in for the alloy in chips, which is random.", "r²SCAN": 9.52}, {"member": "about 3° off [1 −1 −1], 66° from pointing at a bonded neighbour", "note": "This ordered crystal stands in for the alloy in chips, which is random.", "r²SCAN": 10.4}, {"member": "random direction 1, along [0.53 −1 −0.79], 57° from pointing at a bonded neighbour", "note": "This ordered crystal stands in for the alloy in chips, which is random.", "r²SCAN": 11.4}, {"member": "random direction 2, along [1 −0.03 0.14], 47° from pointing at a bonded neighbour", "note": "This ordered crystal stands in for the alloy in chips, which is random.", "r²SCAN": 11.4}, {"member": "random direction 3, along [−1 0.25 0.08], 41° from pointing at a bonded neighbour", "note": "This ordered crystal stands in for the alloy in chips, which is random.", "r²SCAN": 16.4}, {"member": "random direction 4, along [−1 0.89 0.53], 12° from pointing at a bonded neighbour", "note": "The site that is emptied is one of Ga. This ordered crystal stands in for the alloy in chips, which is random.", "r²SCAN": 10.4, "PBEsol": 9.52}, {"member": "random direction 5, along [1 −0.15 −0.7], 42° from pointing at a bonded neighbour", "note": "This ordered crystal stands in for the alloy in chips, which is random.", "r²SCAN": 15.0}, {"member": "random direction 6, along [1 −0.47 −0.69], 56° from pointing at a bonded neighbour", "note": "This ordered crystal stands in for the alloy in chips, which is random.", "r²SCAN": 12.5}]}, {"quantity": "the threshold displacement energy for a vacancy and an interstitial, in eV", "methods_and_checks": ["Molecular dynamics in r²SCAN, in VASP, from rest, in cells of about 140 to 200 atoms. The damage may be among any of the crystal's elements, and not only the struck one. In tetrahedral semiconductors this method passed its check against measurements. It sets r²SCAN's least threshold for a vacancy and an interstitial, over 10 to 16 directions, against one study's least threshold for each atom, as measured by irradiation with electrons: Si in Si, 10.4 against 12.9 eV (−19%, Loferski and Rappaport, Phys. Rev. 111, 432 (1958)); Ge in Ge, 9.52 against 14.5 eV (−34%, Loferski and Rappaport, Phys. Rev. 111, 432 (1958)); C in diamond, 31.1 against 35 eV (−11%, Phys. Rev. B 14, 3690 (1976)); C in SiC (3C), 18 against 21 eV (−14%, Limoge, C. R. Physique 9, 370 (2008)); As in GaAs, 10.4 against 10 eV (+4%, Barry et al., IEEE Trans. Nucl. Sci. 37, 1726 (1990)); P in InP, 10.4 against 8 eV (+30%, Massarani and Bourgoin, Phys. Rev. B 34, 2470 (1986)); Ga in GaN, 23.7 against 19 eV (+25%, IEEE Trans. Nucl. Sci. (2002)). The median error is 19%, against a pass mark of 25%. Of the 13 pairs whose measured values differ by a factor of 1.5 or more, 11 are in the right order, against a mark of 80%, and the error in their log ratios is 32% of those ratios' size, against a mark of 50%. Our rule for an empty site was changed after InP's first results had been seen. That is 7 of the 14 atoms that were planned, and the rest were left out for their cost and their little use in chips. Indium in InP wasn't among them, as its two measurements disagree (3 to 4 eV, and 6.7), but our 10.4 eV is at least 55% over both, and with 6.7 the pairs' order would just miss its mark. Our damage may be among any element and has to last only a picosecond or less, whereas a measurement is put down to one element, and sees only defects that last far longer."], "members": [{"member": "about 3° off [1 1 1], 70° from pointing at a bonded neighbour", "note": "This ordered crystal stands in for the alloy in chips, which is random.", "r²SCAN": 9.52}, {"member": "about 3° off [−1 −1 −1], 2° from pointing at a bonded neighbour", "note": "The site that is emptied is one of In. This ordered crystal stands in for the alloy in chips, which is random.", "r²SCAN": 11.4}, {"member": "about 3° off [1 −1 1], 5° from pointing at a bonded neighbour", "note": "The site that is emptied is one of Ga. This ordered crystal stands in for the alloy in chips, which is random.", "r²SCAN": 9.52}, {"member": "about 3° off [1 −1 −1], 66° from pointing at a bonded neighbour", "note": "This ordered crystal stands in for the alloy in chips, which is random.", "r²SCAN": 10.4}, {"member": "random direction 1, along [0.53 −1 −0.79], 57° from pointing at a bonded neighbour", "note": "This ordered crystal stands in for the alloy in chips, which is random.", "r²SCAN": 11.4}, {"member": "random direction 2, along [1 −0.03 0.14], 47° from pointing at a bonded neighbour", "note": "This ordered crystal stands in for the alloy in chips, which is random.", "r²SCAN": 11.4}, {"member": "random direction 3, along [−1 0.25 0.08], 41° from pointing at a bonded neighbour", "note": "This ordered crystal stands in for the alloy in chips, which is random.", "r²SCAN": 16.4}, {"member": "random direction 4, along [−1 0.89 0.53], 12° from pointing at a bonded neighbour", "note": "The site that is emptied is one of Ga. This ordered crystal stands in for the alloy in chips, which is random.", "r²SCAN": 10.4}, {"member": "random direction 5, along [1 −0.15 −0.7], 42° from pointing at a bonded neighbour", "note": "This ordered crystal stands in for the alloy in chips, which is random.", "r²SCAN": 15.0}, {"member": "random direction 6, along [1 −0.47 −0.69], 56° from pointing at a bonded neighbour", "note": "This ordered crystal stands in for the alloy in chips, which is random.", "r²SCAN": 12.5}]}, {"quantity": "the energy stored in the relaxed damage that the weakest damaging kick leaves, in eV", "methods_and_checks": ["Single points in VASP, without spin, on the damage that r²SCAN's molecular dynamics left, relaxed in r²SCAN. The members' damage may be of different kinds. These energies haven't been checked against measurements."], "members": [{"member": "about 3° off [1 1 1], 70° from pointing at a bonded neighbour", "note": "This ordered crystal stands in for the alloy in chips, which is random.", "r²SCAN": 5.49, "PBEsol": 4.67, "RPBE": 4.6, "HSE06": 5.63}, {"member": "about 3° off [−1 −1 −1], 2° from pointing at a bonded neighbour", "note": "The site that is emptied is one of In. This ordered crystal stands in for the alloy in chips, which is random.", "r²SCAN": 4.8, "PBEsol": 4.1, "RPBE": 4.04, "HSE06": 5.01}, {"member": "about 3° off [1 −1 1], 5° from pointing at a bonded neighbour", "note": "The site that is emptied is one of Ga. This ordered crystal stands in for the alloy in chips, which is random.", "r²SCAN": 4.66, "PBEsol": 3.92, "RPBE": 3.88, "HSE06": 4.89}, {"member": "about 3° off [1 −1 −1], 66° from pointing at a bonded neighbour", "note": "This ordered crystal stands in for the alloy in chips, which is random.", "r²SCAN": 6.05, "PBEsol": 5.16, "RPBE": 5.08, "HSE06": 6.22}, {"member": "random direction 1, along [0.53 −1 −0.79], 57° from pointing at a bonded neighbour", "note": "This ordered crystal stands in for the alloy in chips, which is random.", "r²SCAN": 6.18, "PBEsol": 5.21, "RPBE": 5.13, "HSE06": 6.42}, {"member": "random direction 2, along [1 −0.03 0.14], 47° from pointing at a bonded neighbour", "note": "This ordered crystal stands in for the alloy in chips, which is random.", "r²SCAN": 5.54, "PBEsol": 4.84, "RPBE": 5.0, "HSE06": 5.65}, {"member": "random direction 3, along [−1 0.25 0.08], 41° from pointing at a bonded neighbour", "note": "This ordered crystal stands in for the alloy in chips, which is random.", "r²SCAN": 5.57, "PBEsol": 4.82, "RPBE": 4.81, "HSE06": 5.72}, {"member": "random direction 4, along [−1 0.89 0.53], 12° from pointing at a bonded neighbour", "note": "The site that is emptied is one of Ga. This ordered crystal stands in for the alloy in chips, which is random.", "r²SCAN": 4.66, "PBEsol": 3.92, "RPBE": 3.89, "HSE06": 4.89}, {"member": "random direction 5, along [1 −0.15 −0.7], 42° from pointing at a bonded neighbour", "note": "This ordered crystal stands in for the alloy in chips, which is random.", "r²SCAN": 5.7, "PBEsol": 4.86, "RPBE": 4.79, "HSE06": 5.87}, {"member": "random direction 6, along [1 −0.47 −0.69], 56° from pointing at a bonded neighbour", "note": "This ordered crystal stands in for the alloy in chips, which is random.", "r²SCAN": 6.19, "PBEsol": 5.21, "RPBE": 5.13, "HSE06": 6.43}], "agreement": {"margin": 0.2, "all methods": {"on_each_member's_sign": {"agree": 10, "disagree": 0}, "on_each_pair's_order": {"agree": 30, "disagree": 1, "too_close_to_tell": 14}}, "PBEsol against r²SCAN": {"on_each_member's_sign": {"agree": 10, "disagree": 0}, "on_each_pair's_order": {"agree": 33, "disagree": 0, "too_close_to_tell": 12}, "mean_difference": -0.813, "mean_absolute_difference_as_percent_of_the_mean_size": 14.8, "mean_absolute_difference_in_changes_between_members_as_percent_of_their_mean_size": 17.7}, "RPBE against r²SCAN": {"on_each_member's_sign": {"agree": 10, "disagree": 0}, "on_each_pair's_order": {"agree": 30, "disagree": 0, "too_close_to_tell": 15}, "mean_difference": -0.849, "mean_absolute_difference_as_percent_of_the_mean_size": 15.5, "mean_absolute_difference_in_changes_between_members_as_percent_of_their_mean_size": 26.5}, "HSE06 against r²SCAN": {"on_each_member's_sign": {"agree": 10, "disagree": 0}, "on_each_pair's_order": {"agree": 34, "disagree": 0, "too_close_to_tell": 11}, "mean_difference": 0.189, "mean_absolute_difference_as_percent_of_the_mean_size": 3.4, "mean_absolute_difference_in_changes_between_members_as_percent_of_their_mean_size": 8.0}}}]}